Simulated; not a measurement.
{"formula": "Ca2AuP", "space_group": "R3m", "property": "refractive index and optical absorption", "method": {"name": "r²SCAN+rVV10 by independent particles, moved to HSE06's gap, without excitons, local fields, phonons or spin–orbit coupling", "program": "dft", "known_error": "In our tests on 54 crystals with direct gaps over 1.2 eV, it missed the refractive index measured below the gap by 3% on average, while Abbe numbers were about a quarter too high, and absorption near the edge was often only half the measured."}, "notes": ["If p, d or f levels of Au form a band edge, spin–orbit coupling mixes them, which can brighten a weak or forbidden transition, though not one that parity forbids.", "Coordinates of k are in the reciprocal axes of the conventional cell.", "The remaining notes are on the crystal's structure and ground state.", "With spin–orbit coupling a gap in r²SCAN+rVV10 is usually too narrow, so it needn't be nearer the real one than the gap without."], "caution": "Some of these results are doubtful; see the notes after them.", "values": {"refractive_index_at_long_wavelengths": 3.23, "electronic_permittivity": 10.4, "refractive_index_at_589_nm": 3.07, "refractive_index_at_589_nm_by_polarisation": {"across c": 2.95, "along c": 3.3}, "birefringence_at_long_wavelengths": 0.751, "birefringence_at_589_nm": 0.353, "abbe_number": null, "onset_of_direct_absorption_at_1_per_μm_eV": 1.12, "onset_above_band_gap_eV": 0.42, "onset_of_direct_absorption_at_10_per_μm_eV": 1.28, "direct_absorption_at_589_nm_per_μm": 13, "efficiency_of_an_ideal_solar_cell_0.5_μm_thick_by_direct_absorption_percent": 16.6}, "structure": {"cell": {"a": 4.192, "c": 20.902}, "sites": [["Ca", "3a", 0, 0, 0], ["Ca", "3a", 0, 0, 0.1953], ["Au", "3a", 0, 0, 0.4319], ["P", "3a", 0, 0, 0.5965]], "relaxed_in": "r²SCAN+rVV10", "starting_structure": "a calculated one from the Alexandria database"}, "ground_state": {"method": "r²SCAN+rVV10", "program": "dft", "energy_above_hull_meV_per_atom": 142, "magnetic_order": "none"}, "notes_on_the_results": {"notes": ["Every transition is moved up by 0.34 eV, which makes the least direct gap 1.05 eV, as in HSE06. The band gap in HSE06 is 0.69 eV, and without phonons nothing is absorbed between the two.", "The transition across r²SCAN+rVV10's least direct gap, at a point near k = (0, 0.5, 0.74), is weak: its Kane energy 2|p|²/m is 0.09 eV, as a mean over polarisations (0.14 across c and 0.00 along c). The first transition at that point whose mean Kane energy is 1 eV or more lies 2.07 eV higher.", "The polarisations' onsets lie close together: their spread, from where one reaches 1 per μm to where all do, is 0.05 eV.", "Up to 8 eV, the mean ε₂, smoothed by 0.1 eV, has peaks of 6.3 at 1.6 eV, 14 at 3.1 eV, 15 at 3.7 eV and 5.0 at 6.8 eV.", "Light of 589 nm lies above the direct gap, so the index there is the real part of a complex one, which we haven't tested and which can change fast with the wavelength. The mean index rises by 0.5065 from 656 to 486 nm, for an Abbe number of 4.1, which doesn't count, since the crystal absorbs at or near those wavelengths.", "Sunlight (AM1.5G) offers 60.9 mA/cm² above the band gap of 0.69 eV, of which a film 500 nm thick on a mirror, with no reflection at its front, absorbs 44.3 by direct transitions. With only the radiative loss of a perfect absorber with that gap, a film's efficiency would be 16.6%. With so indirect a gap a real film also absorbs with a phonon's help, as silicon does, and could be far more efficient.", "Spin–orbit coupling, which is left out, narrows the least direct gap by 0.15 eV, and may move the onsets by as much.", "The onsets share the error of HSE06's gap. In our tests on 27 semiconductors to which it gave under 1 eV, HSE06 missed the measured gap by 0.2 eV on average.", "The remaining notes are on the crystal's structure and ground state.", "Another structure of this formula, one from Alexandria in space group P2_1/m, lies 117 meV per atom below the crystal.", "In r²SCAN+rVV10, a gap as narrow as this crystal's is often half the real one, or less."]}, "run_times": {"this_property": ["HSE06 single point with band energies (4 atoms, 196 k-points, bands at 4 k-points): 31 s on 16 vCPUs (Intel Xeon).", "r²SCAN+rVV10 single point with independent-particle optics (4 atoms, 338 k-points, 169-point k-mesh for the optics, 52 bands, k·p interpolation between the k-points): 27 s on 4 vCPUs (Intel Xeon).", "r²SCAN+rVV10 single point with independent-particle optics (4 atoms, 338 k-points, 1 k-point for the optics, 17 empty bands): 21 s on 4 vCPUs (Intel Xeon).", "Together these used 11 vCPU-minutes."]}}